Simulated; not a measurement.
{"formula": "Tl2AsHS4", "space_group": "P1", "property": "spin–orbit splittings at the band edges", "method": {"name": "r²SCAN with spin–orbit coupling", "program": "dft", "known_error": "In our tests on 11 semiconductors with no atom heavier than tellurium, r²SCAN's split-off energies were typically 5% under the measured ones (in Carrier and Wei, arXiv:cond-mat/0403409), while its gaps are usually too narrow, and its spin splittings have had only one test against measurement (Sakano et al., arXiv:1205.3005)."}, "notes": ["The bands, and so the gap, were made self-consistent with spin–orbit coupling, with no atom moved.", "Coordinates of k are in the reciprocal axes of the conventional cell.", "The remaining notes are on the crystal's structure and ground state.", "The gap in r²SCAN+rVV10 is typically 20 to 30% too narrow, by our tests.", "With spin–orbit coupling a gap in r²SCAN+rVV10 is usually too narrow, so it needn't be nearer the real one than the gap without."], "values": {"r²SCAN_gap_without_the_coupling_eV": 1.94, "r²SCAN_gap_with_the_coupling_eV": 1.78, "valence_top_at": "near k = (−0.4, 0.44, 0.36)", "conduction_bottom_at": "near k = (0.42, 0.31, −0.41)", "valence_spin_splitting_meV": 17, "conduction_spin_splitting_meV": 220}, "structure": {"cell": {"a": 6.226, "b": 6.361, "c": 6.361, "alpha": 103.77, "beta": 117.14, "gamma": 107.57}, "sites": [["Tl", "1a", 0, 0, 0], ["Tl", "1a", 0.5189, 0.189, 0.6918], ["As", "1a", 0.9898, 0.4752, 0.5166], ["H", "1a", 0.6056, 0.6307, 0.2898], ["S", "1a", 0.0953, 0.5349, 0.9073], ["S", "1a", 0.3485, 0.5533, 0.5115], ["S", "1a", 0.6357, 0.1223, 0.226], ["S", "1a", 0.8788, 0.7614, 0.4046]], "relaxed_in": "r²SCAN+rVV10", "starting_structure": "a calculated one from the Alexandria database"}, "ground_state": {"method": "r²SCAN+rVV10", "program": "dft", "energy_above_hull_meV_per_atom": 44, "magnetic_order": "none"}, "notes_on_the_results": {"notes": ["Without the coupling, neither edge is a threefold level that lies clear of the other bands, so no split-off energy is given.", "Spins at the valence edge: the band's two branches lie 17 meV apart. The edge lies 0.165 Å⁻¹ from the zone-boundary point k = (−0.5, 0.5, 0.5), where time reversal makes them meet, and 85 meV higher than the band there. That is more than the splitting, so the edge has been moved by something else, and no linear coefficient describes it. Close to that point the band's branches part by 2αk, with α of 0.13 eV Å roughly along [0 1 2], 0.09 roughly along [2 −3 2], and next to nothing at right angles to both, which doesn't count as the edge's.", "Spins at the conduction edge: the band's two branches lie 216 meV apart, with their spins roughly along [1 2 −1]. The edge is a valley away from the k-points at which time reversal makes them meet, so it has no linear coefficient. Of such points the band comes nearest to the edge at the zone-boundary point k = (−0.5, 0.5, 0.5), 233 meV higher, near which its branches part by 2αk, with α of 1.10 eV Å roughly along [2 3 −1], 0.14 roughly along [3 0 2], and next to nothing at right angles to both."]}, "run_times": {"this_property": ["r²SCAN single point (8 atoms, 4×4×4 k-mesh): 16 s on 4 vCPUs (Intel Xeon).", "r²SCAN single point (8 atoms, 6×6×6 k-mesh): 9 s on 16 vCPUs (Intel Xeon).", "r²SCAN single point with band energies (8 atoms, 4×4×4 k-mesh, bands at 230 k-points): 13 s on 16 vCPUs (Intel Xeon).", "r²SCAN single point with band energies (8 atoms, 4×4×4 k-mesh, bands at 46 k-points): 22 s on 4 vCPUs (Intel Xeon).", "r²SCAN+SOC single point with band energies (8 atoms, 4×4×4 k-mesh, with a search for the band edges over many further k-points): 33 s on 16 vCPUs (Intel Xeon).", "Together these used 17 vCPU-minutes."]}}